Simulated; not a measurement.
{"material": "amorphous SiO₂/largely crystalline HfO₂ with an oxide layer of 75% V and 25% La", "family": "dipole layers between amorphous silica and largely crystalline hafnia", "design": {"dopant": "La", "codopant": "V", "share": 75}, "added_cations_1e14_per_cm2": {"La": 1.81, "V": 5.44}, "method": "Learned potentials made this structure. NEP89 quenched the two films, and PET-MAD relaxed them, and then, with every mass set to 25 u, melted the middle of the stack at 5000 K, held it at 3200 K for 4.5 ps, cooled it to 1400 K in 9 ps and then to 100 K, and relaxed it. r²SCAN at 500 eV (PAW, Γ point, dipole correction) then relaxed it for up to 12 steps, towards 0.12 eV/Å. Atoms tagged 0 stayed where the potentials put them, and those tagged 2 moved as one body. The undoped stacks' and crystalline oxides' values were calculated beforehand in the DFT code, with the same PAW files. A threshold shift is the vacuum step of a blank, which is the same stack with a layer of HfO₂, less this stack's.", "check_against_measurements": "This method missed its check: for six elements, differences between mean shifts were 0.32 V off, where 0.25 was allowed and predicting no change gives 0.44. That supports a large change's direction, and not its size. The other quantities are unchecked. No measured shift was compared for V.", "limits": "There is no silicon channel, gate metal or fixed charge, and the layer was put at the interface by hand. The potentials have no explicit long-range electrostatics. PET-MAD's energies favour large dipoles more than r²SCAN's do, so it probably exaggerates differences between layers. The slab's free faces can set its gap. The melt's height is fixed by an assumed volume for each oxide, which the added thickness mostly repeats.", "note": "This is one small glass. Its step scatters from glass to glass by 0.6 to 1.2 V, depending on the layer, so only the mean of many is a prediction. A state's shares are as the DFT code divides it among the atoms, and another division would give other shares.", "zero_of_the_shifts": "The blank only adds HfO₂ to HfO₂, which should shift nothing, yet its vacuum step lies 0.26 ± 0.05 V from that of the stack with no layer, for an unknown cause. So the zero of these shifts is unsure by about that much, and those from the blank were mostly more negative than the measured ones.", "threshold_shift_of_all_cells_V": {"mean": -0.343, "standard_error": 0.073, "cells": 127, "mean_from_the_stack_with_no_layer": -0.077}, "r2SCAN": {"vacuum_step_hafnia_less_silica_eV": -0.086, "slab_gap_eV": 2.438, "highest_filled_state_shares": {"Si": 0.0, "O": 0.94, "Hf": 0.05, "V": 0.01, "La": 0.0}, "lowest_empty_state_shares": {"Si": 0.0, "O": 0.28, "Hf": 0.02, "V": 0.69, "La": 0.01}, "threshold_shift_V": -1.442, "largest_force_left_eV_per_angstrom": 0.07, "dopants": {"La": {"effective_coordination_number": 6.14, "oxygen_bond_angstrom": 2.486, "share_of_its_oxygens_on_Si": 0.2, "share_of_its_oxygens_on_Hf": 0.33}, "V": {"effective_coordination_number": 3.86, "oxygen_bond_angstrom": 1.72, "share_of_its_oxygens_on_Si": 0.04, "share_of_its_oxygens_on_Hf": 0.52}}, "Si_O_Si_bridges": 47, "oxygens_on_one_Si": 2, "O_O_bonds": 0}, "structure_from_the_learned_potentials": {"cell_angstrom": [10.5, 10.5, 30.0], "elements": "Si O O O O O O O O O Si O Si O O Si Si Si O O O O Si O O O O O Si O O Si O O O Si Si O O O O O O O O Si O Si O O Si Si Si O Si Si Si Si O O Si O O Si O O O Si O O Si O O O Hf Hf Hf O O Hf Hf O O O O Hf O O O Hf O O Hf O O O Hf O O Hf Hf Hf O Hf O O O O Hf O Hf O O O Hf Hf O O O O Hf O Hf O Hf O O O O Hf O O O O O O O Hf O O O O Hf Hf O O O O O V O O V O O V O La V O O V V O La O O O O O", "tags": "10111111100010110000100100100100111111000100100010111111100011001100011121121111111122221112121212122121122122222111212221212212122211211121122211111111111111111111111111", "positions_angstrom": [[6.81, 4.246, 11.564], [1.604, 3.578, 8.667], [9.039, 1.698, 9.511], [2.225, 2.734, 10.995], [7.709, 5.502, 11.99], [8.172, 9.798, 9.994], [6.94, 0.112, 12.312], [5.976, 4.595, 10.197], [5.622, 9.306, 10.477], [5.848, 6.997, 9.029], [1.526, 3.075, 7.134], [8.261, 9.441, 5.402], [9.222, 2.413, 10.924], [1.726, 1.472, 7.068], [9.876, 6.848, 11.974], [0.612, 7.795, 11.67], [8.939, 3.014, 6.048], [4.393, 4.19, 7.076], [9.164, 0.213, 7.525], [5.529, 4.785, 6.017], [4.105, 0.945, 10.632], [5.599, 0.946, 6.231], [9.341, 0.075, 5.908], [0.371, 9.267, 12.383], [7.541, 5.536, 7.587], [2.897, 3.779, 6.47], [0.678, 1.014, 14.755], [0.413, 10.182, 5.646], [8.28, 0.438, 8.846], [1.644, 7.26, 18.922], [4.138, 5.215, 8.308], [7.196, 8.347, 6.034], [1.717, 5.257, 10.731], [7.532, 8.097, 11.833], [0.826, 0.103, 10.134], [0.593, 0.264, 11.733], [1.529, 9.291, 9.47], [5.787, 4.022, 12.757], [1.435, 9.415, 7.886], [3.192, 10.084, 5.998], [8.231, 4.339, 5.345], [10.253, 3.632, 10.661], [5.116, 2.912, 7.771], [6.744, 0.899, 8.561], [8.416, 6.74, 9.755], [7.1, 5.345, 6.027], [7.702, 2.66, 7.072], [7.386, 6.855, 8.53], [3.024, 9.15, 10.061], [7.171, 6.848, 5.347], [1.296, 3.79, 10.225], [4.984, 5.747, 9.589], [3.145, 1.653, 11.73], [7.799, 2.974, 11.422], [4.364, 10.036, 9.836], [8.375, 6.809, 11.377], [7.066, 9.497, 11.174], [1.708, 10.411, 6.63], [7.702, 8.119, 7.564], [9.097, 1.572, 5.257], [4.357, 3.831, 13.458], [3.301, 4.958, 12.901], [4.488, 10.1, 8.227], [6.295, 1.896, 7.369], [0.751, 8.004, 10.069], [2.074, 0.584, 12.377], [5.653, 8.899, 6.052], [4.717, 10.113, 6.618], [10.487, 3.394, 6.559], [2.019, 7.236, 12.334], [2.812, 5.915, 11.714], [4.062, 6.326, 10.782], [4.721, 5.958, 24.743], [6.46, 6.052, 21.09], [5.662, 4.204, 16.599], [6.16, 9.462, 23.216], [5.447, 2.532, 19.282], [6.461, 2.45, 21.085], [1.074, 9.541, 20.754], [8.019, 0.75, 20.667], [2.701, 7.61, 20.501], [9.653, 2.281, 16.794], [1.273, 2.428, 21.166], [9.096, 5.896, 20.872], [2.279, 5.96, 24.692], [0.909, 2.461, 23.211], [9.972, 9.46, 24.743], [5.045, 0.711, 22.925], [3.626, 9.645, 20.651], [9.373, 4.412, 16.761], [9.145, 4.541, 18.708], [10.294, 7.711, 22.928], [5.25, 9.54, 19.425], [5.046, 7.709, 22.93], [6.072, 2.392, 17.292], [10.295, 4.211, 22.927], [8.031, 7.659, 20.75], [2.279, 2.461, 24.684], [3.863, 2.348, 12.982], [8.825, 4.209, 24.32], [6.162, 2.46, 23.221], [8.066, 4.137, 20.626], [9.972, 5.96, 24.743], [0.119, 5.908, 19.343], [9.212, 0.2, 18.912], [5.045, 4.209, 22.929], [2.321, 0.708, 22.729], [4.43, 4.217, 18.346], [0.91, 5.961, 23.217], [2.279, 9.464, 24.69], [3.573, 4.208, 24.317], [7.53, 2.463, 24.699], [7.573, 4.206, 22.736], [6.414, 9.345, 21.039], [5.299, 5.887, 19.375], [2.415, 4.118, 20.601], [7.573, 0.716, 22.736], [1.335, 4.352, 19.047], [7.572, 7.71, 22.735], [4.72, 9.459, 24.74], [3.573, 0.708, 24.315], [6.886, 7.522, 19.049], [6.159, 5.959, 23.219], [2.47, 7.574, 16.221], [3.574, 7.709, 24.318], [7.53, 9.464, 24.69], [3.73, 5.742, 20.627], [2.323, 4.212, 22.73], [9.02, 2.428, 20.667], [8.824, 7.71, 24.319], [9.973, 2.459, 24.74], [10.294, 0.71, 22.925], [6.647, 4.242, 19.224], [6.245, 1.38, 14.792], [4.72, 2.458, 24.743], [3.726, 2.5, 20.451], [8.103, 7.661, 16.622], [2.457, 0.85, 20.634], [7.53, 5.961, 24.692], [4.157, 0.81, 18.606], [1.246, 5.985, 21.122], [2.322, 7.71, 22.734], [0.91, 9.46, 23.215], [8.826, 0.71, 24.319], [1.537, 0.815, 18.787], [4.502, 4.004, 15.032], [5.956, 9.306, 17.376], [0.312, 3.831, 15.193], [7.146, 9.536, 14.922], [10.28, 9.443, 19.381], [4.544, 9.776, 13.896], [2.204, 2.366, 16.66], [6.151, 10.44, 13.96], [5.664, 6.246, 17.152], [0.478, 9.159, 17.828], [6.67, 7.704, 17.3], [9.556, 7.813, 19.319], [7.528, 0.668, 16.747], [2.718, 0.978, 17.582], [0.039, 6.112, 17.092], [8.993, 9.466, 21.022], [0.91, 7.68, 16.754], [0.603, 2.29, 15.793], [0.276, 8.326, 15.373], [2.332, 9.313, 14.411], [7.583, 4.478, 16.082], [6.624, 0.714, 19.172], [4.351, 7.73, 19.228], [2.732, 10.223, 16.544], [9.934, 1.353, 11.966]]}, "structure_after_r2SCAN": {"cell_angstrom": [10.5, 10.5, 30.0], "elements": "Si O O O O O O O O O Si O Si O O Si Si Si O O O O Si O O O O O Si O O Si O O O Si Si O O O O O O O O Si O Si O O Si Si Si O Si Si Si Si O O Si O O Si O O O Si O O Si O O O Hf Hf Hf O O Hf Hf O O O O Hf O O O Hf O O Hf O O O Hf O O Hf Hf Hf O Hf O O O O Hf O Hf O O O Hf Hf O O O O Hf O Hf O Hf O O O O Hf O O O O O O O Hf O O O O Hf Hf O O O O O V O O V O O V O La V O O V V O La O O O O O", "tags": "10111111100010110000100100100100111111000100100010111111100011001100011121121111111122221112121212122121122122222111212221212212122211211121122211111111111111111111111111", "positions_angstrom": [[6.811, 4.238, 11.561], [1.604, 3.578, 8.667], [9.037, 1.692, 9.517], [2.24, 2.703, 10.973], [7.69, 5.507, 11.992], [8.171, 9.779, 9.97], [6.956, 0.131, 12.27], [5.988, 4.587, 10.182], [5.625, 9.282, 10.472], [5.848, 6.997, 9.029], [1.526, 3.075, 7.134], [8.261, 9.441, 5.402], [9.232, 2.4, 10.935], [1.726, 1.472, 7.068], [9.88, 6.821, 11.967], [0.616, 7.771, 11.666], [8.939, 3.014, 6.048], [4.393, 4.19, 7.076], [9.164, 0.213, 7.525], [5.529, 4.785, 6.017], [4.117, 0.931, 10.624], [5.599, 0.946, 6.231], [9.341, 0.075, 5.908], [0.37, 9.237, 12.378], [7.541, 5.536, 7.587], [2.897, 3.779, 6.47], [0.751, 0.879, 14.705], [0.413, 10.182, 5.646], [8.28, 0.438, 8.846], [1.742, 7.054, 18.904], [4.138, 5.215, 8.308], [7.196, 8.347, 6.034], [1.737, 5.233, 10.728], [7.547, 8.102, 11.831], [0.813, 0.079, 10.14], [0.6, 0.239, 11.747], [1.525, 9.276, 9.472], [5.778, 4.0, 12.738], [1.435, 9.415, 7.886], [3.192, 10.084, 5.998], [8.231, 4.339, 5.345], [10.268, 3.61, 10.668], [5.116, 2.912, 7.771], [6.744, 0.899, 8.561], [8.413, 6.733, 9.755], [7.1, 5.345, 6.027], [7.702, 2.66, 7.072], [7.386, 6.855, 8.53], [3.026, 9.132, 10.05], [7.171, 6.848, 5.347], [1.308, 3.768, 10.23], [4.989, 5.741, 9.592], [3.15, 1.625, 11.726], [7.813, 2.979, 11.421], [4.366, 10.02, 9.837], [8.375, 6.802, 11.382], [7.072, 9.491, 11.159], [1.708, 10.411, 6.63], [7.702, 8.119, 7.564], [9.097, 1.572, 5.257], [4.362, 3.797, 13.464], [3.307, 4.932, 12.91], [4.488, 10.1, 8.227], [6.295, 1.896, 7.369], [0.756, 7.98, 10.064], [2.09, 0.546, 12.356], [5.653, 8.899, 6.052], [4.717, 10.113, 6.618], [10.487, 3.394, 6.559], [2.021, 7.21, 12.328], [2.822, 5.887, 11.722], [4.071, 6.311, 10.791], [4.826, 5.74, 24.732], [6.574, 5.828, 21.064], [5.712, 4.005, 16.603], [6.265, 9.243, 23.206], [5.512, 2.324, 19.281], [6.55, 2.232, 21.067], [1.156, 9.34, 20.737], [8.094, 0.55, 20.653], [2.793, 7.391, 20.491], [9.724, 2.122, 16.754], [1.366, 2.217, 21.153], [9.198, 5.685, 20.853], [2.385, 5.742, 24.681], [1.015, 2.242, 23.2], [10.077, 9.242, 24.732], [5.15, 0.493, 22.914], [3.715, 9.438, 20.657], [9.434, 4.25, 16.729], [9.228, 4.358, 18.666], [10.399, 7.492, 22.918], [5.318, 9.336, 19.426], [5.151, 7.491, 22.919], [6.079, 2.175, 17.278], [10.401, 3.993, 22.916], [8.128, 7.448, 20.733], [2.385, 2.243, 24.674], [3.867, 2.326, 12.97], [8.931, 3.991, 24.309], [6.268, 2.242, 23.21], [8.146, 3.94, 20.604], [10.077, 5.742, 24.732], [0.221, 5.702, 19.324], [9.264, -0.012, 18.884], [5.15, 3.991, 22.918], [2.426, 0.49, 22.718], [4.498, 4.01, 18.361], [1.016, 5.743, 23.206], [2.385, 9.246, 24.679], [3.678, 3.99, 24.306], [7.636, 2.245, 24.688], [7.678, 3.988, 22.725], [6.512, 9.129, 21.02], [5.384, 5.674, 19.37], [2.502, 3.907, 20.592], [7.678, 0.498, 22.725], [1.424, 4.147, 19.031], [7.677, 7.492, 22.724], [4.826, 9.241, 24.73], [3.679, 0.49, 24.304], [6.989, 7.312, 19.018], [6.265, 5.741, 23.208], [2.549, 7.429, 16.162], [3.68, 7.49, 24.308], [7.635, 9.246, 24.679], [3.827, 5.527, 20.62], [2.428, 3.994, 22.72], [9.095, 2.225, 20.641], [8.93, 7.492, 24.308], [10.079, 2.241, 24.729], [10.399, 0.492, 22.914], [6.735, 4.019, 19.185], [6.347, 1.423, 14.748], [4.826, 2.24, 24.732], [3.805, 2.286, 20.443], [8.088, 7.478, 16.515], [2.529, 0.638, 20.624], [7.636, 5.743, 24.681], [4.191, 0.603, 18.607], [1.341, 5.776, 21.102], [2.428, 7.492, 22.724], [1.015, 9.242, 23.204], [8.931, 0.492, 24.309], [1.575, 0.664, 18.788], [4.522, 3.926, 15.035], [5.996, 9.103, 17.365], [0.368, 3.689, 15.154], [7.144, 9.538, 14.887], [10.344, 9.244, 19.388], [4.549, 9.891, 13.882], [2.256, 2.22, 16.652], [6.178, 10.492, 13.931], [5.702, 6.039, 17.158], [0.58, 8.959, 17.852], [6.701, 7.501, 17.285], [9.627, 7.614, 19.289], [7.591, 0.503, 16.759], [2.757, 0.83, 17.592], [0.112, 5.961, 17.052], [9.093, 9.265, 21.008], [0.994, 7.516, 16.742], [0.676, 2.148, 15.757], [0.341, 8.228, 15.386], [2.367, 9.205, 14.439], [7.631, 4.29, 16.082], [6.688, 0.506, 19.153], [4.446, 7.522, 19.238], [2.707, 10.063, 16.569], [9.938, 1.33, 11.972]]}, "run_times": ["melt and quench of 2 cells with the learned potential PET-MAD, 64 runs (170 atoms): 3,049 to 9,246 s each on 4 vCPUs (AMD EPYC).", "r²SCAN relaxation, 128 runs (170 atoms): 120 to 1,245 s each on 16 vCPUs (AMD EPYC, Intel Xeon).", "HSE06 single point, 4 runs (170 atoms): 857 to 1,393 s each on 16 vCPUs (AMD EPYC, Intel Xeon)."]}